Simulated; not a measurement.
{"formula": "Sc3Zn4Ge2", "space_group": "P-62m", "property": "electric field gradients and quadrupole couplings", "method": {"name": "r²SCAN", "program": "dft", "known_error": "In our tests on 74 crystals, 83 quadrupole couplings of various elements lay typically 10% from the measured ones, and within 25% four times in five, though small ones can be far off."}, "notes": ["The gradients are for atoms at rest. Vzz is the tensor's principal value of largest size. A coupling is the size of eQVzz/h, for the isotope's tabulated quadrupole moment Q (Stone, IAEA, INDC(NDS)-0833, 2021). A site's number counts its element's sites in the structure's order."], "caution": "Some of these results are doubtful; see the notes after them.", "values": {"sites": {"Sc": {"Vzz_1e21_V_per_m2": -1.68, "asymmetry": 0.61, "Vzz_axis": "at right angles to c", "isotope": "45Sc", "quadrupole_coupling_size_MHz": 8.95, "highest_NQR_line_MHz": 1.84}, "Zn1": {"Vzz_1e21_V_per_m2": -0.99, "asymmetry": 0.0, "isotope": "67Zn", "quadrupole_coupling_size_MHz": 2.93, "highest_NQR_line_MHz": 0.88}, "Zn2": {"Vzz_1e21_V_per_m2": -2.2, "asymmetry": 0.12, "isotope": "67Zn", "quadrupole_coupling_size_MHz": 6.49, "highest_NQR_line_MHz": 1.94}, "Ge": {"Vzz_1e21_V_per_m2": -9.01, "asymmetry": 0.0, "isotope": "73Ge", "quadrupole_coupling_size_MHz": 42.7, "highest_NQR_line_MHz": 7.12}}}, "structure": {"cell": {"a": 6.55, "c": 4.085}, "sites": [["Sc", "3f", 0.4294, 0, 0], ["Zn", "1a", 0, 0, 0], ["Zn", "3g", 0.7622, 0, 0.5], ["Ge", "2d", "1/3", "2/3", 0.5]], "relaxed_in": "r²SCAN", "starting_structure": "a guess, made by putting other elements into another crystal's structure, and relaxing or resizing it with learned potentials"}, "ground_state": {"method": "r²SCAN", "program": "dft", "energy_above_hull_meV_per_atom": 0, "magnetic_order": "none"}, "notes_on_the_results": {"notes": ["At Zn1, Zn2 and Ge, a coarser mesh of k-points may change the gradient by up to a quarter, or by 0.04 × 10²¹ V/m² where it is small."]}, "run_times": {"this_property": ["r²SCAN single point with electric field gradients (9 atoms, 3,380 k-points): 21 s on 16 vCPUs (AMD EPYC).", "r²SCAN single point with electric field gradients (9 atoms, 1,600 k-points): 44 s on 4 vCPUs (AMD EPYC).", "Together these used 8.5 vCPU-minutes."]}}